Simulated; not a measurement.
{"formula": "Ca4BiPO", "space_group": "I4mm", "property": "phonon spectrum", "method": {"name": "harmonic phonons by finite displacements in r²SCAN", "program": "The DFT code for the forces and phonopy 4.13 for the interpolation, with our own scripts for the force constants and sums", "known_error": "In our tests of r²SCAN on insulators without moments, the highest optical frequency at Γ, without any longitudinal shift, was typically 1.3% from the measured one (91 crystals) and the entropy at 298 K 1.2% (62), with nine in ten within about 6 and 4%, but one soft polar mode was 30% too low."}, "notes": ["The force constants are from frozen waves at 4 distinct wavevectors, on a superlattice that is at least 9 Å across.", "The LO–TO splitting is from Born charges and ε∞ found by perturbation theory with r²SCAN.", "The optical frequencies at Γ are without the shift of the longitudinal modes.", "On a superlattice under 10 Å across the displacements may be off by 5% or more, since it has few of the long waves on which they rest.", "The sums over the modes are given whether or not the crystal survives to each temperature, and leave out anharmonicity and thermal expansion.", "An instability between the calculated wavevectors could be missed, as could a weak one to a uniform strain.", "The Debye temperature is that of a Debye spectrum with the same mean frequency, and can lie far from the usual one, which rests on the sound waves.", "The dispersion's lines are in the reciprocal axes of the conventional cell, and run from Γ up to the wave that doubles the primitive cell. A point with * is interpolated, which is least sure for the lowest branches, and can make a real mode imaginary. At ζ = 0 the longitudinal modes have their shift for that direction. On a superlattice under 10 Å across, a low mode with * can be off by half or more, as one was in our test of HfVGe.", "Wavevectors q are in the reciprocal axes of the conventional cell.", "The vibrations are calculated without spin–orbit coupling, which can shift them with such heavy atoms.", "The remaining notes are on the crystal's structure and ground state.", "Without spin–orbit coupling, the gap in r²SCAN of a compound of Pb, Bi or Po can be far wider than the real one, as it is in PbTe and Bi₂Te₃.", "With spin–orbit coupling a gap in r²SCAN is usually too narrow, so it needn't be nearer the real one than the gap without."], "structure": {"cell": {"a": 4.585, "c": 16.238}, "sites": [["Ca", "2a", 0, 0, 0], ["Ca", "2a", 0, 0, 0.3528], ["Ca", "4b", 0, 0.5, 0.1549], ["Bi", "2a", 0, 0, 0.8031], ["P", "2a", 0, 0, 0.5308], ["O", "2a", 0, 0, 0.1409]], "relaxed_in": "r²SCAN", "starting_structure": "a calculated one from the Open Quantum Materials Database"}, "values": {"has_imaginary_modes": false, "highest_frequency_cm-1": 450, "optical_frequencies_at_gamma_cm-1": [83, 83, 104, 104, 125, 140, 145, 145, 153, 172, 172, 241, 254, 254, 275, 350, 378, 378], "highest_longitudinal_frequency_at_gamma_cm-1": 418, "frequencies_at_zone_boundary_cm-1": {"q = (0, 0, 1)": [44, 44, 73, 73, 83, 105, 105, 106, 140, 144, 144, 163, 172, 172, 254, 254, 262, 280, 378, 378, 403], "q = (1/2, 1/2, 0)": [53, 55, 69, 79, 82, 91, 129, 140, 150, 172, 173, 195, 196, 200, 200, 236, 271, 324, 364, 430, 430], "q = (1/2, 0, 1/2)": [66, 70, 74, 88, 90, 123, 131, 133, 151, 160, 192, 192, 207, 214, 218, 228, 241, 304, 336, 380, 450]}, "dispersion_cm-1": {"(ζ, 0, 0)": {"ζ = 0": [0, 0, 0, 83, 86, 104, 121, 125, 139, 145, 146, 153, 172, 216, 241, 253, 264, 275, 350, 378, 418], "ζ = 1/4*": [49, 51, 66, 86, 93, 124, 125, 131, 141, 143, 162, 173, 177, 225, 240, 240, 258, 286, 339, 379, 435], "ζ = 1/2*": [66, 70, 76, 86, 90, 124, 132, 132, 151, 162, 190, 192, 207, 214, 216, 234, 239, 304, 335, 380, 450], "ζ = 3/4*": [57, 58, 66, 86, 86, 112, 123, 139, 139, 143, 158, 177, 189, 204, 240, 250, 254, 282, 356, 379, 427], "ζ = 1": [44, 44, 73, 73, 83, 105, 105, 106, 140, 144, 144, 163, 172, 172, 254, 254, 262, 280, 378, 378, 403]}, "(ζ, ζ, 0)": {"ζ = 0": [0, 0, 0, 83, 86, 104, 121, 125, 139, 145, 146, 153, 172, 216, 241, 253, 264, 275, 350, 378, 418], "ζ = 1/8*": [33, 38, 57, 86, 95, 104, 125, 133, 137, 143, 159, 163, 174, 217, 240, 248, 264, 280, 344, 383, 425], "ζ = 1/4*": [51, 60, 75, 82, 90, 115, 126, 138, 139, 166, 168, 180, 183, 222, 231, 242, 252, 303, 335, 399, 433], "ζ = 3/8*": [55, 62, 74, 76, 83, 108, 127, 141, 148, 170, 170, 188, 189, 211, 219, 237, 261, 322, 348, 420, 434], "ζ = 1/2": [53, 55, 69, 79, 82, 91, 129, 140, 150, 172, 173, 195, 196, 200, 200, 236, 271, 324, 364, 430, 430]}, "(0, 0, ζ)": {"ζ = 0": [0, 0, 0, 83, 83, 104, 104, 135, 139, 145, 145, 153, 172, 172, 253, 253, 260, 292, 378, 378, 400], "ζ = 1/4*": [15, 15, 26, 81, 81, 105, 105, 133, 139, 145, 145, 154, 172, 172, 254, 254, 261, 290, 378, 378, 401], "ζ = 1/2*": [29, 29, 50, 78, 78, 105, 105, 126, 139, 145, 145, 157, 172, 172, 254, 254, 261, 286, 378, 378, 402], "ζ = 3/4*": [39, 39, 71, 75, 75, 105, 105, 114, 140, 144, 144, 161, 172, 172, 254, 254, 261, 282, 378, 378, 403], "ζ = 1": [44, 44, 73, 73, 83, 105, 105, 106, 140, 144, 144, 163, 172, 172, 254, 254, 262, 280, 378, 378, 403]}}, "density_of_states": {"bin_width_cm-1": 25, "percent_of_modes": [0, 2, 12, 10, 6, 13, 10, 8, 7, 9, 4, 2, 3, 4, 1, 3, 2, 4]}, "mean_frequency_cm-1": 190, "mean_frequency_by_element_cm-1": {"Ca": 176, "Bi": 76, "P": 192, "O": 358}, "debye_temperature_of_the_mean_frequency_K": 364, "widest_gap_cm-1": 10, "branch_groups": [{"branches": 18, "range_cm-1": [0, 324], "kinetic_energy_percent": {"Ca": 63, "Bi": 17, "P": 16}}, {"branches": 3, "range_cm-1": [334, 450], "kinetic_energy_percent": {"O": 77, "Ca": 22}}], "zero_point_energy_meV_per_atom": 35.3, "vibrational_free_energy_meV_per_atom": {"50 K": 35, "100 K": 31, "200 K": 13, "298 K": -16, "600 K": -146, "1000 K": -377}, "vibrational_entropy_J_per_K_mol_atoms": {"50 K": 3.6, "100 K": 11.1, "200 K": 23.6, "298 K": 32.3, "600 K": 49.0, "1000 K": 61.5}, "isochoric_heat_capacity_J_per_K_mol_atoms": {"50 K": 7.0, "100 K": 14.6, "200 K": 20.9, "298 K": 22.9, "600 K": 24.4, "1000 K": 24.7}, "isochoric_specific_heat_at_298_K_J_per_g_K": 0.385, "mean_on_site_force_constant_N_per_m": {"Ca": 88, "Bi": 80, "P": 73, "O": 128}, "rms_displacement_along_one_axis_at_298_K_Å": {"Ca": 0.111, "Bi": 0.09, "P": 0.098, "O": 0.088}, "rms_displacement_along_one_axis_at_0_K_Å": {"Ca": 0.055, "Bi": 0.034, "P": 0.056, "O": 0.058}, "rms_displacement_by_axis_at_298_K_Å": {"Ca": {"c": 0.108, "perpendicular to c": 0.113}, "Bi": {"c": 0.081, "perpendicular to c": 0.094}, "P": {"c": 0.087, "perpendicular to c": 0.103}, "O": {"c": 0.104, "perpendicular to c": 0.079}}}, "ground_state": {"method": "r²SCAN", "program": "dft", "energy_above_hull_meV_per_atom": 7, "magnetic_order": "none"}, "notes_on_the_results": {"notes": ["The zone's boundary is listed only where a wave doubles the cell. The softest mode there has 76% of its kinetic energy on Bi and 19% on Ca, and moves the atoms mostly perpendicular to c. Bi moves furthest."]}, "run_times": {"this_property": ["r²SCAN single point, 13 runs (7 atoms, 200 k-points): 13 to 28 s each on 4 vCPUs (AMD EPYC), summing to 5.2 min.", "r²SCAN single point, 27 runs (14 atoms, 100 k-points): 13 to 21 s each on 16 vCPUs (AMD EPYC), summing to 7.3 min.", "r²SCAN DFPT permittivity and Born charges with their ground state (7 atoms, 100 k-points, 600-point k-mesh for the density and further k-points of its own for the field's response): 1.8 min on 4 vCPUs (AMD EPYC).", "phonopy, phonon spectrum and thermal properties from given force constants (7 atoms): 2 s on 4 vCPUs (Intel Xeon).", "phonopy, phonon density of states from given force constants (7 atoms): 2 s on 4 vCPUs (Intel Xeon).", "phonopy, phonon dispersion from given force constants (7 atoms): 2 s on 4 vCPUs (Intel Xeon).", "Together these used 2.4 vCPU-hours."]}}